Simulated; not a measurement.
{"material": "amorphous SiO₂/largely crystalline HfO₂ with an oxide layer of 75% Ba and 25% Sc", "family": "dipole layers between amorphous silica and largely crystalline hafnia", "design": {"dopant": "Ba", "codopant": "Sc", "share": 25}, "added_cations_1e14_per_cm2": {"Ba": 5.44, "Sc": 1.81}, "method": "Learned potentials made this structure. NEP89 quenched the two films, and PET-MAD relaxed them, and then, with every mass set to 25 u, melted the middle of the stack at 5000 K, held it at 3200 K for 4.5 ps, cooled it to 1400 K in 9 ps and then to 100 K, and relaxed it. r²SCAN at 500 eV (PAW, Γ point, dipole correction) then relaxed it for up to 12 steps, towards 0.12 eV/Å. Atoms tagged 0 stayed where the potentials put them, and those tagged 2 moved as one body. The undoped stacks' and crystalline oxides' values were calculated beforehand in the DFT code, with the same PAW files. A threshold shift is the vacuum step of a blank, which is the same stack with a layer of HfO₂, less this stack's.", "check_against_measurements": "This method missed its check: for six elements, differences between mean shifts were 0.32 V off, where 0.25 was allowed and predicting no change gives 0.44. That supports a large change's direction, and not its size. The other quantities are unchecked. No measured shift was compared for Ba. Measured with Sc alone, in other stacks: −0.05 V for a whole film of its oxide, with fixed charge taken out (Adachi et al., ECS Transactions 11(4), 157, 2007).", "limits": "There is no silicon channel, gate metal or fixed charge, and the layer was put at the interface by hand. The potentials have no explicit long-range electrostatics. PET-MAD's energies favour large dipoles more than r²SCAN's do, so it probably exaggerates differences between layers. The slab's free faces can set its gap. The melt's height is fixed by an assumed volume for each oxide, which the added thickness mostly repeats.", "note": "This is one small glass. Its step scatters from glass to glass by 0.6 to 1.2 V, depending on the layer, so only the mean of many is a prediction. A state's shares are as the DFT code divides it among the atoms, and another division would give other shares.", "zero_of_the_shifts": "The blank only adds HfO₂ to HfO₂, which should shift nothing, yet its vacuum step lies 0.26 ± 0.05 V from that of the stack with no layer, for an unknown cause. So the zero of these shifts is unsure by about that much, and those from the blank were mostly more negative than the measured ones.", "threshold_shift_of_all_cells_V": {"mean": -1.13, "standard_error": 0.088, "cells": 126, "mean_from_the_stack_with_no_layer": -0.873}, "r2SCAN": {"vacuum_step_hafnia_less_silica_eV": 0.373, "slab_gap_eV": 3.578, "highest_filled_state_shares": {"O": 0.94, "Si": 0.01, "Hf": 0.02, "Sc": 0.03, "Ba": 0.0}, "lowest_empty_state_shares": {"O": 0.61, "Si": 0.38, "Hf": 0.0, "Sc": 0.0, "Ba": 0.01}, "threshold_shift_V": -1.339, "largest_force_left_eV_per_angstrom": 0.334, "dopants": {"Ba": {"effective_coordination_number": 6.25, "oxygen_bond_angstrom": 2.758, "share_of_its_oxygens_on_Si": 0.38, "share_of_its_oxygens_on_Hf": 0.71}, "Sc": {"effective_coordination_number": 4.75, "oxygen_bond_angstrom": 2.056, "share_of_its_oxygens_on_Si": 0.5, "share_of_its_oxygens_on_Hf": 0.62}}, "Si_O_Si_bridges": 42, "oxygens_on_one_Si": 12, "O_O_bonds": 0}, "HSE06_on_that_structure": {"vacuum_step_hafnia_less_silica_eV": 0.288, "slab_gap_eV": 4.526}, "structure_from_the_learned_potentials": {"cell_angstrom": [10.5, 10.5, 29.0], "elements": "O Si Si Si O O O Si O O O O O O O Si O O Si Si O O Si O O Si O O Si O Si O Si O Si O O O Si O O O O O Si Si O O O Si O O O O Si O O Si O O O O O Si O Si O Si Si Si O O O O Hf O O O Hf Hf O Hf O Hf Hf O O Hf O O O O Hf O O O O Hf Hf O O O Hf O O Hf O O O O Hf O Hf Hf O O Hf Hf Hf O O O O O O O O O Hf O O Hf Hf Hf Hf O O O O Hf O O O O O O O Sc Ba O O O O Ba Ba O Sc Ba Ba O Ba", "tags": "00010101100101010011101101110001011110000001000010010101011110101100010112121211111222221212111212222222112122211212121121221211112122121122211111111111111111111", "positions_angstrom": [[7.743, 0.365, 5.388], [9.655, 6.299, 8.007], [7.18, 1.645, 6.263], [8.516, 6.388, 10.816], [1.966, 5.513, 5.59], [2.81, 3.845, 9.605], [10.245, 7.582, 7.222], [1.834, 8.835, 9.988], [1.067, 1.904, 10.973], [6.762, 8.245, 5.194], [7.498, 1.3, 7.841], [0.71, 9.903, 10.433], [8.402, 5.485, 7.356], [5.1, 9.783, 12.53], [0.429, 5.288, 7.929], [1.361, 8.203, 14.034], [3.124, 0.401, 6.615], [3.268, 7.054, 7.353], [0.818, 6.524, 11.425], [3.029, 4.341, 11.149], [5.4, 2.634, 13.928], [9.973, 4.476, 5.637], [5.566, 5.983, 10.89], [5.517, 7.103, 12.017], [5.882, 6.712, 7.181], [8.94, 3.366, 15.292], [8.216, 7.627, 11.764], [7.083, 10.252, 9.992], [1.796, 0.036, 7.485], [5.55, 1.588, 6.064], [4.544, 6.226, 7.939], [1.193, 7.354, 10.058], [3.195, 3.532, 8.031], [9.0, 6.863, 9.346], [1.819, 1.822, 12.415], [2.895, 0.57, 12.379], [8.956, 4.933, 15.678], [1.057, 1.199, 8.379], [6.973, 10.341, 8.39], [4.412, 6.795, 5.054], [4.245, 4.676, 7.557], [9.366, 8.758, 5.203], [4.045, 2.17, 8.14], [2.841, 3.112, 12.205], [7.913, 9.271, 5.783], [8.308, 4.665, 5.959], [7.144, 5.593, 5.156], [2.264, 9.379, 8.53], [0.989, 1.804, 13.743], [2.872, 6.86, 5.775], [5.365, 10.351, 8.032], [4.815, 6.459, 9.507], [7.734, 9.245, 7.432], [3.112, 8.898, 10.985], [6.051, 6.814, 5.569], [9.297, 1.004, 10.135], [7.751, 3.126, 5.933], [8.013, 0.64, 11.08], [9.922, 5.694, 11.344], [0.8, 7.57, 12.636], [7.548, 2.6, 15.813], [1.903, 3.441, 7.019], [7.128, 5.506, 10.657], [0.908, 4.65, 6.496], [2.048, 5.493, 11.633], [3.52, 9.548, 12.419], [0.64, 10.018, 6.514], [0.274, 8.526, 6.022], [4.538, 0.976, 7.182], [0.391, 0.905, 9.911], [1.712, 7.989, 5.385], [7.226, 1.968, 11.531], [6.012, 5.594, 18.091], [2.223, 5.829, 22.124], [2.616, 0.557, 17.771], [10.196, 2.334, 21.918], [8.945, 0.207, 15.746], [2.224, 9.33, 22.127], [2.409, 2.64, 19.917], [3.844, 5.706, 18.423], [2.63, 0.792, 15.756], [0.289, 5.989, 19.677], [9.46, 8.058, 18.939], [3.689, 9.328, 23.524], [6.354, 0.585, 22.423], [7.469, 2.336, 22.125], [4.941, 5.834, 21.94], [6.354, 7.583, 22.423], [6.79, 7.592, 20.285], [4.984, 0.582, 23.897], [8.717, 3.033, 13.718], [7.8, 4.085, 23.941], [7.722, 9.284, 19.517], [1.023, 4.125, 20.32], [1.726, 5.783, 18.338], [7.466, 9.335, 22.128], [1.145, 0.864, 20.3], [3.689, 2.328, 23.525], [8.946, 2.333, 23.505], [10.238, 7.584, 23.872], [7.798, 0.586, 23.94], [10.195, 5.832, 21.918], [3.688, 5.828, 23.522], [4.941, 9.334, 21.941], [1.061, 7.671, 20.367], [0.415, 0.724, 15.48], [2.541, 7.578, 23.941], [6.137, 0.152, 20.127], [2.541, 4.078, 23.94], [4.985, 7.58, 23.898], [1.109, 0.578, 22.406], [3.86, 5.676, 16.488], [0.389, 9.489, 19.545], [1.109, 4.078, 22.403], [1.814, 2.41, 18.086], [2.541, 0.578, 23.946], [7.292, 0.684, 16.701], [8.946, 5.832, 23.505], [5.524, 2.276, 19.19], [4.27, 7.527, 19.075], [10.24, 4.08, 23.873], [9.159, 0.059, 19.708], [10.237, 0.583, 23.873], [4.985, 4.082, 23.899], [4.464, 10.043, 17.739], [4.942, 2.335, 21.942], [2.403, 9.472, 19.106], [6.029, 0.324, 15.187], [4.317, 9.411, 19.653], [1.313, 7.153, 15.216], [2.224, 2.327, 22.127], [7.15, 5.679, 19.634], [1.109, 7.579, 22.403], [8.945, 9.333, 23.505], [6.784, 8.531, 12.79], [7.468, 5.834, 22.126], [6.533, 3.888, 20.258], [9.004, 5.254, 19.113], [7.799, 7.583, 23.94], [6.354, 4.084, 22.424], [10.194, 9.333, 21.918], [0.478, 9.49, 14.423], [0.686, 10.37, 17.441], [7.971, 10.304, 12.481], [7.269, 1.786, 18.385], [6.871, 7.848, 14.578], [10.225, 2.62, 16.0], [7.205, 1.773, 13.682], [9.161, 7.93, 16.115], [3.953, 3.857, 19.393], [4.92, 2.27, 17.211], [2.931, 8.698, 13.676], [4.629, 4.673, 11.302], [1.412, 4.744, 15.93], [6.163, 4.863, 15.511], [3.783, 1.159, 19.602], [4.533, 1.6, 15.389], [4.898, 1.754, 10.945], [9.517, 2.498, 19.305], [7.236, 9.342, 17.617], [4.673, 8.299, 15.98]]}, "structure_after_r2SCAN": {"cell_angstrom": [10.5, 10.5, 29.0], "elements": "O Si Si Si O O O Si O O O O O O O Si O O Si Si O O Si O O Si O O Si O Si O Si O Si O O O Si O O O O O Si Si O O O Si O O O O Si O O Si O O O O O Si O Si O Si Si Si O O O O Hf O O O Hf Hf O Hf O Hf Hf O O Hf O O O O Hf O O O O Hf Hf O O O Hf O O Hf O O O O Hf O Hf Hf O O Hf Hf Hf O O O O O O O O O Hf O O Hf Hf Hf Hf O O O O Hf O O O O O O O Sc Ba O O O O Ba Ba O Sc Ba Ba O Ba", "tags": "00010101100101010011101101110001011110000001000010010101011110101100010112121211111222221212111212222222112122211212121121221211112122121122211111111111111111111", "positions_angstrom": [[7.743, 0.365, 5.388], [9.655, 6.299, 8.007], [7.18, 1.645, 6.263], [8.538, 6.427, 10.815], [1.966, 5.513, 5.59], [2.82, 3.893, 9.585], [10.245, 7.582, 7.222], [1.95, 8.833, 10.007], [0.984, 1.984, 11.026], [6.762, 8.245, 5.194], [7.498, 1.3, 7.841], [0.971, 9.975, 10.583], [8.402, 5.485, 7.356], [5.256, 9.909, 12.41], [0.429, 5.288, 7.929], [1.585, 8.251, 13.954], [3.124, 0.401, 6.615], [3.268, 7.054, 7.353], [0.83, 6.544, 11.436], [3.063, 4.394, 11.119], [5.899, 2.727, 13.424], [9.973, 4.476, 5.637], [5.587, 6.098, 10.892], [5.585, 7.229, 12.002], [5.882, 6.712, 7.181], [9.322, 3.413, 15.162], [8.27, 7.679, 11.742], [7.108, 10.222, 9.98], [1.796, 0.036, 7.485], [5.55, 1.588, 6.064], [4.544, 6.226, 7.939], [1.208, 7.397, 10.082], [3.195, 3.532, 8.031], [9.005, 6.882, 9.332], [1.975, 1.826, 12.324], [3.07, 0.643, 11.996], [9.329, 5.009, 15.426], [1.057, 1.199, 8.379], [6.973, 10.341, 8.39], [4.412, 6.795, 5.054], [4.245, 4.676, 7.557], [9.366, 8.758, 5.203], [4.045, 2.17, 8.14], [2.948, 3.15, 12.15], [7.913, 9.271, 5.783], [8.308, 4.665, 5.959], [7.144, 5.593, 5.156], [2.264, 9.379, 8.53], [1.413, 1.73, 13.78], [2.872, 6.86, 5.775], [5.365, 10.351, 8.032], [4.841, 6.514, 9.488], [7.734, 9.245, 7.432], [3.331, 8.817, 10.841], [6.051, 6.814, 5.569], [9.413, 0.743, 9.894], [7.751, 3.126, 5.933], [8.196, 0.561, 10.946], [9.933, 5.721, 11.332], [0.839, 7.549, 12.677], [7.844, 2.707, 15.506], [1.903, 3.441, 7.019], [7.135, 5.561, 10.669], [0.908, 4.65, 6.496], [2.052, 5.503, 11.619], [3.697, 9.638, 12.2], [0.64, 10.018, 6.514], [0.274, 8.526, 6.022], [4.538, 0.976, 7.182], [0.507, 0.892, 9.934], [1.712, 7.989, 5.385], [7.647, 1.994, 11.358], [6.656, 5.732, 17.726], [3.048, 6.036, 21.745], [3.589, 0.807, 17.306], [11.021, 2.541, 21.539], [9.202, 0.344, 15.598], [3.048, 9.537, 21.748], [3.035, 2.763, 19.508], [4.501, 5.803, 18.105], [3.502, 0.529, 15.361], [0.976, 6.263, 19.347], [10.247, 8.223, 18.724], [4.514, 9.535, 23.146], [7.178, 0.792, 22.044], [8.294, 2.543, 21.746], [5.766, 6.041, 21.561], [7.178, 7.79, 22.044], [7.459, 7.818, 19.916], [5.809, 0.789, 23.518], [9.366, 2.962, 13.593], [8.624, 4.292, 23.562], [8.607, 9.486, 19.342], [1.755, 4.306, 19.932], [2.388, 5.94, 18.005], [8.291, 9.542, 21.749], [1.956, 1.015, 19.93], [4.514, 2.535, 23.146], [9.771, 2.54, 23.126], [11.063, 7.791, 23.493], [8.623, 0.793, 23.561], [11.019, 6.04, 21.538], [4.513, 6.035, 23.143], [5.766, 9.541, 21.562], [1.918, 7.894, 19.973], [0.587, 0.757, 15.446], [3.366, 7.785, 23.562], [6.981, 0.442, 19.877], [3.366, 4.286, 23.561], [5.809, 7.787, 23.519], [1.934, 0.786, 22.026], [4.405, 5.722, 16.174], [1.254, 9.722, 19.102], [1.934, 4.285, 22.024], [2.59, 2.559, 17.624], [3.366, 0.785, 23.566], [7.418, 0.733, 16.583], [9.771, 6.039, 23.126], [6.209, 2.462, 19.124], [4.908, 7.633, 18.735], [11.064, 4.287, 23.494], [10.015, 0.296, 19.321], [11.061, 0.79, 23.494], [5.809, 4.289, 23.52], [5.568, 10.163, 17.442], [5.767, 2.542, 21.563], [3.292, 9.666, 18.518], [6.574, 0.399, 14.736], [5.156, 9.527, 19.305], [1.828, 7.221, 15.121], [3.049, 2.534, 21.748], [7.799, 5.91, 19.251], [1.933, 7.786, 22.024], [9.77, 9.54, 23.126], [6.896, 8.664, 12.788], [8.293, 6.041, 21.747], [7.309, 4.101, 19.93], [9.664, 5.547, 18.742], [8.624, 7.79, 23.56], [7.178, 4.291, 22.044], [11.019, 9.54, 21.539], [0.655, 9.458, 14.436], [1.392, 10.589, 17.16], [8.231, 10.301, 12.377], [7.77, 2.063, 18.031], [6.981, 7.849, 14.513], [10.548, 2.719, 16.032], [7.77, 1.786, 13.506], [9.408, 7.917, 15.967], [4.666, 3.968, 19.083], [5.352, 2.079, 16.8], [3.05, 8.826, 13.439], [4.64, 4.798, 11.299], [1.902, 4.743, 15.733], [6.622, 5.079, 15.032], [4.521, 1.295, 19.308], [5.075, 1.64, 14.86], [5.261, 2.062, 11.006], [10.05, 2.756, 18.975], [8.012, 9.49, 17.514], [4.572, 8.359, 15.77]]}, "run_times": ["melt and quench of 2 cells with the learned potential PET-MAD, 64 runs (161 atoms): 2,143 to 4,355 s each on 4 vCPUs (AMD EPYC, Intel Xeon).", "r²SCAN relaxation, 127 runs (161 atoms): 105 to 1,159 s each on 16 vCPUs (AMD EPYC, Intel Xeon).", "HSE06 single point, 4 runs (161 atoms): 403 to 1,160 s each on 16 vCPUs (AMD EPYC, Intel Xeon)."]}